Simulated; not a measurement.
{"formula": "SrCa(O2)2", "space_group": "C2", "property": "second-order optical susceptibility", "method": {"name": "r²SCAN perturbation theory to third order, for the electrons at low frequency with the ions held", "program": "The DFT code, with our own scripts for the figures over directions", "known_error": "In our tests on 17 crystals with gaps over 1.5 eV in r²SCAN, a main entry was typically 15% from the one measured with infrared light and at worst 3 times it, in NaNO₂, and small entries were far rougher."}, "notes": ["The response has local fields but no excitons, and keeps r²SCAN's own gap, which is about 3.7 eV on its k-mesh, though a mesh can miss the band edges.", "d is half of χ⁽²⁾, in Voigt's notation with x along a, y along b and z normal to both. Symmetry, and Kleinman's at low frequency, gives the entries that aren't listed, and all change sign in the inverted crystal.", "A powder's d is Kurtz and Perry's root mean square over orientations, which ignores phase matching. The largest d is a size, without its sign.", "Miller's ratio is the powder's d over the cube of the mean linear susceptibility.", "The remaining notes are on the crystal's structure and ground state.", "The gap in r²SCAN is typically 20 to 30% too narrow, by our tests."], "structure": {"cell": {"a": 7.008, "b": 3.729, "c": 7.229, "beta": 118.41}, "sites": [["Sr", "2a", 0, 0, 0], ["Ca", "2b", 0, 0.2978, 0.5], ["O", "4c", 0.2298, -0.0021, 0.8198], ["O", "4c", 0.2502, 0.7995, 0.6507]], "relaxed_in": "r²SCAN", "starting_structure": "a calculated one from the Open Quantum Materials Database"}, "values": {"powder_d_pm_per_V": 1.57, "largest_d_with_pump_and_harmonic_polarised_alike_pm_per_V": 2.79, "light_polarised_for_that_d": "at θ = 49° from z and φ = 126° from x", "d_pm_per_V": {"d23": -1.5, "d14": 1.12, "d22": -0.81, "d16": -0.63}, "refractive_indices_for_light_polarised": {"at θ = 61° from z and φ = 0° from x": 1.698, "along b": 1.741, "along c": 1.87}, "miller_ratio_pm_per_V": 0.161}, "ground_state": {"method": "r²SCAN", "program": "dft", "energy_above_hull_meV_per_atom": 18, "magnetic_order": "none"}, "run_times": {"this_property": ["r²SCAN DFPT Raman tensors and χ⁽²⁾ with their ground state (6 atoms, 75 k-points, further k-points of its own for the field's response): 21 s on 16 vCPUs (AMD EPYC)."]}}